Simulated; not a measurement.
{"step": "Ni(CH2CHCH2)2* → Ni(CH2CHCH2)(CH2CHCH)* + H*", "covered_by": "I*, 6 in the cell, or 5.2 a nm²", "face": "NiSi₂(111)", "about": "Part of a network of reactions for the thermal atomic layer deposition of NiSi2 on itself. The slab was cut from the crystal at rev-vdW-DF2's lattice (a = 5.437 Å), and is 10.9 Å thick, with its lowest 50% of atoms held and Si outermost. In rev-vdW-DF2 it had the lowest surface energy of 18 endings of 9 low-index faces that aren't polar, each in its smallest cell, at chemical potentials midway between those of the film's equilibria with its two neighbouring solids. In rev-vdW-DF2's tests of this slab with Cl, CO and an adatom, a finer k-mesh than the energies' moved an energy of adsorption by up to 0.02 eV (2.5%), a wider cell (where the site was the same) by 0.009 eV (1.1%), and more held layers by 0.01 eV (1.2%), where the percentages are of those energies' mean size.", "method": "Plane-wave PAW DFT in our DFT code. rev-vdW-DF2 made the structures and vibrations, from starts that learned potentials proposed, and r²SCAN+rVV10, optB88-vdW and RPBE are single points on those structures. optB88-vdW is close kin to rev-vdW-DF2, so their agreement shows little. RPBE has no dispersion, so it binds large fragments too weakly, to the slab and to each other. A star marks what is adsorbed. Energies are electronic, with no zero-point energy unless they say so. PET-MAD ran with D3 dispersion. The slab is Ni36Si72, with its lowest 54 atoms held, in a cell of 1.15 nm² by 27.5 Å, with a dipole correction. Its k-mesh is 2×2 shifted for structures and 3×3 shifted for energies, which are extrapolated from a Gaussian smearing of 0.2 eV. Each energy had a search for lower electronic states. rev-vdW-DF2's also tested for a magnet, and the other methods have spin only where it found one. In a bond or a structure the slab's atoms are marked (s) and the layer's (l), and z is from the slab's highest atom under the layer alone. Atoms count as bonded within 1.22 times the sum of their covalent radii plus 0.1 Å, and hollows of different stacking aren't told apart. Wavenumbers are with the slab held still, so by the reduced mass the stretch of a bond to one of its atoms is too low, by up to about half where that atom is much the lighter. The layer is held still too, so the stretch of a heavy atom's bond to one of its light atoms can be several times too low. The layer's copies are spectators, and whatever the equation names is added to them. Every structure has that same count, which stay whole on the slab but are arranged anew, and its energy is taken against the layer alone, as its own search arranged it, which needn't be the lowest way. What is added can squeeze the spectators into the rest of a small cell, which can cost more than on a wide face at this coverage. Only a metal atom that is added, bare or in a complex, may bond to spectators, and not if one of its ligands is their like. Any other bond to one counts as another species, and so as another step. Whether such a layer would form, or last at a process's temperature, isn't tested here. Each reactant and product is at its lowest found, in a cell of its own with the whole layer. But Ni(CH2CHCH2)2* was sought by landing the free molecule, so a lower form may lie behind a barrier. A path may pass through such a form, and the values still count from the given one.", "the_layer_alone_in_rev-vdW-DF2": {"copies_by_their_bonds": {"I to 1 Si": 6}}, "search": "The learned potential PET-MAD began 18 scans and 40 guesses with the bonds half made, tried tops in 112 further arrangements of the spectators, and refined the lowest. DFT tried 1 of its lowest paths, and a lower one may exist. Moves between sites, of the spectators too, are taken to be faster than the step.", "known_errors": ["Against 15 barriers of small molecules on Ru, Rh, Ir and NiAl, derived from measurements (three are those of functionals that match molecular beams, one of them RPBE), the mean absolute error was 0.41 eV (46% of the mean size) in rev-vdW-DF2, 0.50 (55%) in r²SCAN+rVV10, 0.35 (39%) in optB88-vdW and 0.16 (18%) in RPBE. On average rev-vdW-DF2 put the 7 from the gas 0.56 eV (77%) too low, the 5 splittings on the surface 0.29 eV (31%) too low and the 3 recombinations 0.28 eV (22%) too high. In rev-vdW-DF2, 29 differences between them of over 0.2 eV (0.87 on average) were 58% off, and 86% had the right sign. So rev-vdW-DF2 missed our pass mark (0.2 eV and 25%, with differences under 50% off and 85% right in sign). RPBE met it. Trends between faces are barely tested. No measured case had a halogen, a precursor or a large ligand, or was on Mo or a silicide.", "In all 26 whole reactions that were checked against tabulated enthalpies (of metal halides, carbonyls and RuO₄), all four methods put the way from the gaseous precursor to the film too far uphill, by a mean 1.6 to 1.9 eV a molecule (47% to 57% of the mean size). Their spread doesn't show this error, and how it's shared among the steps is unknown.", "That check is of clean faces. Among spectators only two values were checked, water's binding among O on Ru and CO's barrier to burning among O on Rh (with 0.44 of a layer, against the measured 0.5), and the mean absolute error was 0.18 eV (20% of the mean size) in rev-vdW-DF2, 0.33 (37%) in r²SCAN+rVV10, 0.18 (21%) in optB88-vdW and 0.27 (30%) in RPBE. These are too few for a pass.", "A lower arrangement may exist. A fragment that is no step's reactant has seldom had such a start.", "Of 161 random states and tops on covered faces, a search twice as long from another seed found one lower by over 0.1 eV for 29 (18%), by 1.12 eV at most, and only a higher one for 25. It found one for 1 of the 2 that had none.", "In 14 random cases with no spin in the narrower cells, VASP's r²SCAN+rVV10 gave the saddles' heights over their two ends within 0.008 eV of this program's on average (1.0% of their mean size), and 0.04 eV at worst."], "outcome": "The top is a saddle that was converged on DFT's forces, with a negative curvature along its mode. DFT relaxations from its two sides gave the structures before and after it. Those could stop at 0.05 eV/Å, so either may be a shelf and no true minimum.", "top_above_the_reactants_eV": {"covered": {"rev-vdW-DF2": 1.0, "r²SCAN+rVV10": 1.0, "optB88-vdW": 1.13, "RPBE": 1.11, "range": "0.13 eV, 12% of their mean size (0.13 eV without RPBE)"}, "clean": {"rev-vdW-DF2": 1.34, "r²SCAN+rVV10": 1.38, "optB88-vdW": 1.38, "RPBE": 1.41}}, "top_above_the_free_molecule_eV": {"covered": {"rev-vdW-DF2": -0.89, "r²SCAN+rVV10": -1.2, "optB88-vdW": -0.81, "RPBE": 1.55, "range": "2.75 eV, 247% of their mean size (0.39 eV without RPBE)", "signs": "differ, but only by RPBE's"}, "clean": {"rev-vdW-DF2": -1.55, "r²SCAN+rVV10": -1.79, "optB88-vdW": -1.61, "RPBE": -0.11}}, "rise_of_the_top_from_the_clean_face_eV": {"rev-vdW-DF2": 0.66, "r²SCAN+rVV10": 0.59, "optB88-vdW": 0.8, "RPBE": 1.66, "range": "1.07 eV, 115% of their mean size (0.21 eV without RPBE)", "signs": "agree"}, "entrance": "PET-MAD pressed the molecule through the layer onto the slab and lifted it off in several ways, and DFT relaxed only the highest point of the lowest one or two, with the height of its centre held and springs that keep its bonds from stretching far, which can raise it. A point whose layer then moved by over 0.8 Å is passed over, so the easiest way in may be lower. It lay 3.5 Å from the slab, and at -0.44 eV against the free molecule in rev-vdW-DF2. So no clear barrier over the gas was seen, but the potential may hide one further in. The layer moved by up to 0.6 Å in that relaxation, so a point further in may lie higher.", "rates": {"about": "By transition-state theory, at kT/h over the highest in free energy of the top and the two sides, with no tunnelling, diffusion or count of equivalent paths. Where two fragments meet, a constant is per site, and is to be multiplied by both coverages. The adsorbate's atoms vibrate harmonically on a rigid slab, with imaginary modes and those under 50 cm⁻¹ raised to that, which understates the entropy of what is loosely bound. They leave out the layer's own vibrations and the entropy of its arrangements. The products apart have no energy here, so no rise to them is counted.", "°C": [200, 300, 400], "forward": {"rev-vdW-DF2_zero_point_change_to_the_top_eV": -0.21, "rev-vdW-DF2_prefactor_over_the_top_at_300_°C_per_s": "4.3e+12", "log10_rate_constant_per_s": {"rev-vdW-DF2": [4.2, 5.7, 6.8], "r²SCAN+rVV10": [4.2, 5.8, 6.8], "optB88-vdW": [2.8, 4.6, 5.9], "RPBE": [3.0, 4.7, 6.0], "range": [1.4, 1.2, 0.9], "range_without_RPBE": [1.4, 1.2, 0.9]}}, "from_the_gas": {"about": "Of an ideal gas that is trapped at every collision, and then either leaves or takes this step, on 15 sites a nm². It assumes a free way to where the path begins, which may be a ready hole in the layer, so the real chance may be orders of magnitude lower.", "collisions_per_site_and_s_at_10_Pa": [6800.0, 6200.0, 5700.0], "log10_chance_per_collision_if_the_way_in_is_free": {"rev-vdW-DF2": [0.0, 0.0, 0.0], "r²SCAN+rVV10": [0.0, 0.0, 0.0], "optB88-vdW": [0.0, 0.0, -0.1], "RPBE": [-22.0, -19.3, -17.3], "range": [22.0, 19.3, 17.3], "range_without_RPBE": [0.0, 0.0, 0.1]}}}, "in_rev-vdW-DF2": {"apart": {"Ni(CH2CHCH2)2*": "Ni to 1 Si; C to 1 Si (×2); Ni to a spectator's I"}, "along_the_path": {"before": {"eV_against_the_top_on_the_structures_mesh": -0.81, "parting_C2–H4_Å": 1.09, "bonded": "Ni to 1 Ni and 2 Si; C to 1 Si (×2); Ni to a spectator's I"}, "top": {"eV_against_the_top_on_the_structures_mesh": 0.0, "parting_C2–H4_Å": 1.67, "bonded": "Ni to 1 Ni and 2 Si; C to 1 Si (×3); H to 1 Ni; Ni to a spectator's I"}, "after": {"eV_against_the_top_on_the_structures_mesh": -0.3, "parting_C2–H4_Å": 2.57, "bonded": "Ni to 1 Ni and 2 Si; C to 1 Si (×3); H to 1 Ni and 1 Si; Ni to a spectator's I"}}, "at_the_top": {"bonds_to_the_slab_Å": {"Ni1–Si(s)": [2.47, 2.5], "Ni1–Ni(s)": [2.64], "C2–Si(s)": [1.92], "H4–Ni(s)": [1.59], "C7–Si(s)": [1.91], "C10–Si(s)": [1.91]}, "own_bonds_Å": {"Ni1–C2": 2.02, "Ni1–C5": 2.1, "C2–C5": 1.42, "C5–C7": 1.51, "Ni1–C13": 2.21, "C10–C13": 1.49, "Ni1–C15": 2.2, "C13–C15": 1.37}, "bader_charge_e": -1.69, "bader_charges_e": {"Ni1": 0.27, "C2": -0.76, "C5": -0.07, "C7": -0.65, "C10": -0.65, "C13": -0.08, "C15": -0.1}, "work_function_eV": {"the_layer_alone": 5.11, "with_it": 4.65}, "wavenumbers_cm-1": "570i 119 135 148 173 185 211 217 254 270 316 326 367 393 463 525 580 586 684 688 721 736 809 884 893 901 918 962 1027 1094 1106 1112 1165 1168 1184 1257 1261 1333 1352 1374 1396 1531 2862 2895 2941 2963 2973 2981 3041 3053 3127", "to_the_nearest_spectators_Å": ["Ni1–I(l) 2.53", "H12–I(l) 2.71", "H14–I(l) 2.74"], "structure_Å": "Ni1 0.00 0.00 1.62; C2 0.02 2.01 1.74; H3 -0.73 2.43 2.43; H4 0.71 2.99 0.58; C5 1.24 1.56 2.29; H6 1.24 1.55 3.39; C7 2.66 1.69 1.79; H8 3.07 2.63 2.21; H9 3.28 0.88 2.20; C10 -2.69 -1.47 1.81; H11 -2.17 -2.35 2.22; H12 -3.76 -1.54 2.11; C13 -2.09 -0.20 2.30; H14 -2.52 0.72 1.90; C15 -1.28 -0.12 3.40; H16 -1.04 -1.01 3.97; H17 -1.10 0.84 3.90; Ni(s) -0.71 -0.44 -0.89; Si(s) -0.69 1.75 -0.03; Si(s) 1.20 -1.49 0.06; Ni(s) 1.18 2.96 -0.94; Si(s) 3.05 1.76 -0.08; Si(s) -2.66 -1.56 -0.09; I(l) 1.48 -1.77 2.67; I(l) -6.44 -1.59 2.45; I(l) -4.97 1.81 2.47"}}, "notes": ["In RPBE the reactant lies above the free molecule at this structure, so barriers and rates from that state mean little there."], "run_times": ["a search for a fragment's layers with the learned potential PET-MAD (119 atoms): 1,634 s on 16 vCPUs (AMD EPYC).", "anneals by molecular dynamics, and relaxations with a learned potential, and not DFT (114 atoms): 97 s on one shared H100.", "relaxations with a learned potential, and not DFT (114 atoms): 1 s on one shared H100.", "rev-vdW-DF2 relaxation of a slab in our DFT code, 4 runs (114 atoms): 87 to 103 s each on 16 vCPUs (AMD EPYC).", "rev-vdW-DF2 single point on a slab in our DFT code, with a search for lower electronic states, 3 runs (114 to 131 atoms): 35 to 490 s each on 16 vCPUs (AMD EPYC, Intel Xeon).", "a search for a fragment's poses with the learned potential PET-MAD (125 atoms): 778 s on 16 vCPUs (AMD EPYC).", "a search for a step's saddles with the learned potential PET-MAD, 2 runs (125 to 131 atoms): 777 to 1,779 s each on 16 vCPUs (AMD EPYC).", "a search for a fragment's poses among spectators with the learned potential PET-MAD (131 atoms): 2,453 s on 16 vCPUs (Intel Xeon).", "rev-vdW-DF2 search for a saddle and its ends in our DFT code, with the learned potential PET-MAD choosing the steps (131 atoms): 580 s on 16 vCPUs (AMD EPYC).", "r²SCAN+rVV10 single point on a slab in our DFT code, with a search for lower electronic states, 2 runs (114 to 131 atoms): 231 to 315 s each on 16 vCPUs (AMD EPYC, Intel Xeon).", "optB88-vdW single point on a slab in our DFT code, with a search for lower electronic states, 2 runs (114 to 131 atoms): 96 to 189 s each on 16 vCPUs (AMD EPYC, Intel Xeon).", "RPBE single point on a slab in our DFT code, with a search for lower electronic states, 2 runs (114 to 131 atoms): 64 to 107 s each on 16 vCPUs (AMD EPYC, Intel Xeon).", "rev-vdW-DF2 force constants of an adsorbate by finite differences in our DFT code, 3 runs (131 atoms): 582 to 2,337 s each on 16 vCPUs (AMD EPYC, Intel Xeon)."]}